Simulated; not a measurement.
{"formula": "ScCoZn2", "space_group": "Cmcm", "property": "electric field gradients and quadrupole couplings", "method": {"name": "r²SCAN", "program": "dft", "known_error": "In our tests on 74 crystals, none a known magnet or with a U, 83 quadrupole couplings lay typically 10% from the measured ones, but small ones can be far off, and in four salts with nearly degenerate d orbitals Fe's Mössbauer splittings were mostly 1.6 to 3 times too large."}, "notes": ["The gradients are for atoms at rest. Vzz is the tensor's principal value of largest size. A coupling is the size of eQVzz/h, for the isotope's tabulated quadrupole moment Q (Stone, IAEA, INDC(NDS)-0833, 2021).", "The gradients are those of the magnetic state, whose order, uneven filling of the orbitals or slight distortion can give a site a gradient or an asymmetry that the structure's symmetry forbids. Where it makes a site's atoms differ, the largest is given. An NQR line leaves out the hyperfine field of that order, which would split it.", "The remaining notes are on the crystal's structure and ground state.", "r²SCAN puts the magnetic metals Cr, Fe and Co too low in energy beside many of their compounds, so one that has been made can seem unstable, most of all where that element is among its competing phases.", "r²SCAN can give a metal moments that are too large, or that the real one lacks, and can choose the wrong order."], "caution": "Some of these results are doubtful; see the notes after them.", "structure": {"cell": {"a": 3.517, "b": 9.056, "c": 7.66}, "sites": [["Sc", "4c", 0, 0.0629, 0.25], ["Co", "4c", 0, 0.7787, 0.25], ["Zn", "8f", 0, 0.3544, 0.0426]], "relaxed_in": "r²SCAN", "starting_structure": "a calculated one from the Alexandria database"}, "values": {"sites": {"Sc": {"Vzz_1e21_V_per_m2": 2.82, "asymmetry": 0.38, "Vzz_axis": "along c", "isotope": "45Sc", "quadrupole_coupling_size_MHz": 15.0, "highest_NQR_line_MHz": 3.17}, "Co": {"Vzz_1e21_V_per_m2": -3.41, "asymmetry": 0.26, "isotope": "59Co", "quadrupole_coupling_size_MHz": 34.6, "highest_NQR_line_MHz": 7.37}, "Zn": {"Vzz_1e21_V_per_m2": -3.54, "asymmetry": 0.19, "isotope": "67Zn", "quadrupole_coupling_size_MHz": 10.4, "highest_NQR_line_MHz": 3.11}}}, "ground_state": {"method": "r²SCAN", "program": "dft", "energy_above_hull_meV_per_atom": 98, "magnetic_order": "antiferromagnetic"}, "notes_on_the_results": {"notes": ["At Co and Zn, a coarser mesh of k-points may change the gradient by up to a quarter, or by 0.04 × 10²¹ V/m² where it is small."]}, "run_times": {"this_property": ["r²SCAN single point with electric field gradients, 2 runs (16 atoms, spin-polarised): 53 s (360 k-points) and 96 s (756 k-points) on 16 vCPUs (AMD EPYC)."]}}